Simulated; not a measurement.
{"formula": "In2SiO5", "space_group": "Pnnm", "property": "refractive index and optical absorption", "method": {"name": "r²SCAN by independent particles, moved to HSE06's gap, without excitons, local fields, phonons or spin–orbit coupling", "program": "dft", "known_error": "In our tests on 54 crystals with direct gaps over 1.2 eV, it missed the refractive index measured below the gap by 3% on average, while Abbe numbers were about a quarter too high, and absorption near the edge was often only half the measured."}, "notes": ["The onsets share the error of HSE06's gap. In our tests on 31 oxides and halides of Zn, Cd, Ga, In, Ge, Sn or Sb, HSE06's gap was nearly always narrower than the measured one, by 0.55 eV on average.", "The remaining notes are on the crystal's structure and ground state.", "The gap in r²SCAN is typically 20 to 30% too narrow, by our tests."], "values": {"refractive_index_at_long_wavelengths": 1.72, "electronic_permittivity": 2.97, "refractive_index_at_589_nm": 1.75, "refractive_index_at_589_nm_by_polarisation": {"along a": 1.74, "along b": 1.76, "along c": 1.75}, "birefringence_at_long_wavelengths": 0.023, "birefringence_at_589_nm": 0.023, "abbe_number": 39, "onset_of_direct_absorption_at_1_per_μm_eV": 4.12, "onset_above_band_gap_eV": 0.28, "onset_of_direct_absorption_at_10_per_μm_eV": 5.55, "direct_absorption_at_589_nm_per_μm": 0, "efficiency_of_an_ideal_solar_cell_0.5_μm_thick_by_direct_absorption_percent": 0.0}, "structure": {"cell": {"a": 8.48, "b": 8.612, "c": 6.267}, "sites": [["In", "4e", 0, 0, 0.2425], ["In", "4g", 0.1418, 0.3613, 0], ["Si", "4g", 0.2435, 0.7426, 0], ["O", "4g", 0.0963, 0.1316, 0], ["O", "4g", 0.1103, 0.6046, 0], ["O", "4g", 0.4111, 0.643, 0], ["O", "8h", 0.2243, 0.8506, 0.2143]], "relaxed_in": "r²SCAN", "starting_structure": "a calculated one from the Alexandria database"}, "ground_state": {"method": "r²SCAN", "program": "dft", "energy_above_hull_meV_per_atom": 71, "magnetic_order": "none"}, "notes_on_the_results": {"notes": ["Every transition is moved up by 1.08 eV, which makes the least direct gap 3.97 eV, as in HSE06. The band gap in HSE06 is 3.84 eV, and without phonons nothing is absorbed between the two.", "The transition across r²SCAN's least direct gap, at Γ, is weak: its Kane energy 2|p|²/m is 0.79 eV, as a mean over polarisations (2.4 along a, 0.00 along b and 0.00 along c). That is summed over the 2 transitions within about 0.03 eV of the lowest. The first transition at that point whose mean Kane energy is 1 eV or more lies 1.50 eV higher.", "Some polarisation reaches 1 per μm at 3.98 eV, and at 4.46 eV all of them do, a spread of 0.48 eV. By axis, it is first reached at 3.98 eV along a, 4.31 eV along b and 4.46 eV along c."]}, "run_times": {"this_property": ["HSE06 single point with band energies (32 atoms, 36 k-points, bands at 7 k-points): 24 s on 32 vCPUs (AMD EPYC).", "r²SCAN single point with independent-particle optics, 2 runs (32 atoms, 54 k-points): 42 s (1 k-point for the optics, 51 empty bands) and 17 min (97 empty bands) on 4 vCPUs (AMD EPYC).", "Together these used 83 vCPU-minutes."]}}